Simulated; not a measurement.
{"formula": "MgHf3Zn4", "space_group": "Pmmm", "property": "Bader charges", "method": {"name": "r²SCAN, with Bader's analysis of the density", "program": "our DFT code", "known_error": "In our tests on over 100 crystals, our DFT code's and VASP's mean charges of an element differed by 0.01 e in the median, and by about 0.3 e at most, in perchlorates, where our DFT code's match a calculation with all the electrons."}, "notes": ["Sites are numbered by element in the order of the structure's list, and are given only where an element's atoms differ by 0.05 e or more.", "A Bader charge is not an oxidation state: in a salt it's usually smaller, and in an alloy it also counts how the atoms share the space.", "Our own script averages the atoms' charges, and gives any maximum of the density on a bond between two like atoms of a non-metal or metalloid to those atoms.", "Electrons between the atoms, as in an electride, count as an atom's unless the density has a maximum there.", "The values leave out spin–orbit coupling."], "structure": {"cell": {"a": 3.367, "b": 4.544, "c": 9.162}, "sites": [["Mg", "1a", 0, 0, 0], ["Hf", "1c", 0, 0, 0.5], ["Hf", "2r", 0, 0.5, 0.2483], ["Zn", "1f", 0.5, 0.5, 0], ["Zn", "1h", 0.5, 0.5, 0.5], ["Zn", "2s", 0.5, 0, 0.2463]], "relaxed_in": "r²SCAN", "starting_structure": "a calculated one from the Alexandria database"}, "values": {"mean_charges_e": {"Mg": 1.55, "Hf": 1.05, "Zn": -1.17}, "charges_of_unlike_sites_e": {"Hf1": 0.96, "Hf2": 1.09, "Zn1": -1.41, "Zn2": -1.02, "Zn3": -1.13}, "mean_basin_volumes_Å3": {"Mg": 6.1, "Hf": 17.0, "Zn": 20.8}}, "ground_state": {"method": "r²SCAN", "program": "our DFT code", "energy_above_hull_meV_per_atom": 39, "magnetic_order": "none"}, "run_times": {"this_property": ["Our DFT code, r²SCAN single point with Bader charges (8 atoms, 616 k-points): 24 s on 4 vCPUs (AMD EPYC)."]}}